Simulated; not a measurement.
{"material": "amorphous Ta₀.₉Al₀.₁O₂.₄ on 4H-SiC", "family": "amorphous insulators on GaN and silicon carbide", "design": {"channel": "4H-SiC", "host": "Ta", "guest": "Al", "share": 0.1, "nitrogen": 0}, "what": "one cell of amorphous Ta₀.₉Al₀.₁O₂.₄", "formula": "Al3Ta27O72", "method": "Quenched from the melt with the learned potential PET-MAD, which also gave the vibrations, and relaxed with its cell in r²SCAN (our DFT code). The gap with vibrations is from one snapshot, so its difference from the gap at rest is noisy. A gap is at Γ. It passes over one filled level for every 20 anions, and up to as many empty ones that are spread over fewer than ten atoms. The optical permittivity is from r²SCAN in VASP.", "check_against_measurements": {"summary": "Barriers for holes were compared with 18 photoemission values from three groups, mostly of simple oxides on GaN. A change of insulator within one group's values was 0.63 eV off, against 1.03 eV for predicting no change, but among the metal oxides alone it was hardly better than predicting no change. Barriers for electrons failed the same check (1.6 eV off, no better than no change), and oxynitrides, the interface's own dipole and the other properties are unchecked.", "properties": {"barrier for holes": {"bar": "missed, with an error in a change of 0.63 eV, where 0.5 was allowed and predicting no change gives 1.03", "least_change_taken_as_resolved": "0.65 eV"}}, "failed": {"barrier for electrons": "an error in a change of 1.63 eV, against a bar of 0.50 and 1.60 for predicting no change"}}, "caveats": ["The hybrid's gaps of these glasses can miss those of real films by about 2 eV either way. Silica's is 9.9 eV against a measured 8.9 (Afanas'ev and Stesmans, 2000), and MgO's barriers on GaN are 2.3 eV for holes and 0.1 for electrons, against a measured 1.2 and 2.8 (Supardan and colleagues, 2019)."], "caution": "Some of these results are doubtful; see the notes after them.", "quench_ps": 13.8, "partly_crystallised": false, "density_g_cm3": 6.537, "optical_permittivity_zz": 3.781, "gap_ev": {"r2scan": 3.895, "hse06": 4.962, "dielectric_dependent_pbe0": 5.864, "dielectric_dependent_pbe0_with_vibrations": 5.678}, "cations": {"Al": {"anions_around": 4.333, "median_bond_angstrom": 1.766}, "Ta": {"anions_around": 5.481, "median_bond_angstrom": 1.954}}, "largest_force_left_ev_angstrom": 0.063, "structure_from_learned_potential": {"lattice_angstrom": [[11.539, 0.0, 0.0], [0.0, 11.539, 0.0], [0.0, 0.0, 11.539]], "sites_fractional": [["O", 0.6108, 0.139, 0.9166], ["O", 0.5605, 0.5104, 0.8269], ["O", 0.1215, 0.3629, 0.9439], ["O", 0.0574, 0.4091, 0.3699], ["Ta", 0.9267, 0.4412, 0.2706], ["Ta", 0.1571, 0.4863, 0.8571], ["O", 0.3357, 0.9648, 0.2638], ["Ta", 0.2833, 0.2399, 0.9112], ["O", 0.5302, 0.6818, 0.537], ["O", 0.119, 0.7395, 0.4037], ["Ta", 0.8559, 0.1876, 0.4529], ["O", 0.1466, 0.9491, 0.6308], ["O", 0.4105, 0.7187, 0.0195], ["O", 0.8748, 0.6887, 0.7575], ["O", 0.5111, 0.375, 0.2392], ["Ta", 0.1654, 0.2978, 0.4438], ["Ta", 0.7764, 0.7579, 0.0561], ["Ta", 0.4785, 0.6392, 0.1612], ["O", 0.6306, 0.7308, 0.1215], ["Ta", 0.757, 0.0544, 0.6588], ["O", 0.203, 0.1925, 0.7548], ["O", 0.4829, 0.0896, 0.4229], ["O", 0.9748, 0.3961, 0.1295], ["Al", 0.5366, 0.149, 0.5544], ["O", 0.199, 0.141, 0.4904], ["O", 0.6888, 0.1168, 0.5133], ["O", 0.8426, 0.0604, 0.3179], ["O", 0.1222, 0.9467, 0.2983], ["O", 0.1802, 0.3154, 0.1667], ["O", 0.3579, 0.0033, 0.7281], ["O", 0.1606, 0.1575, 0.9894], ["O", 0.652, 0.4311, 0.4127], ["O", 0.2161, 0.837, 0.9271], ["Ta", 0.9364, 0.711, 0.4053], ["O", 0.9236, 0.2397, 0.9719], ["O", 0.1502, 0.6193, 0.9477], ["O", 0.926, 0.8487, 0.3291], ["O", 0.153, 0.6841, 0.6668], ["O", 0.4274, 0.4891, 0.6285], ["O", 0.8129, 0.9, 0.1517], ["O", 0.2933, 0.8387, 0.4722], ["Ta", 0.9867, 0.6309, 0.6621], ["Ta", 0.3801, 0.3397, 0.6617], ["Al", 0.673, 0.3805, 0.5584], ["O", 0.9838, 0.7817, 0.5645], ["O", 0.7373, 0.3616, 0.8568], ["O", 0.5757, 0.9721, 0.2014], ["Ta", 0.2466, 0.0869, 0.6431], ["O", 0.767, 0.8988, 0.6821], ["Ta", 0.3727, 0.8022, 0.8922], ["Ta", 0.4877, 0.0754, 0.8377], ["O", 0.8283, 0.3034, 0.3169], ["O", 0.2301, 0.3601, 0.5799], ["O", 0.4257, 0.2449, 0.7997], ["O", 0.3799, 0.7435, 0.2557], ["O", 0.7694, 0.1124, 0.0688], ["O", 0.0087, 0.2174, 0.4396], ["O", 0.8936, 0.0745, 0.5737], ["Ta", 0.1002, 0.765, 0.0358], ["Ta", 0.7238, 0.0439, 0.2009], ["O", 0.7685, 0.692, 0.4268], ["O", 0.5487, 0.3012, 0.5959], ["O", 0.3826, 0.1816, 0.5927], ["Al", 0.7592, 0.7856, 0.7796], ["O", 0.3932, 0.7001, 0.768], ["O", 0.7595, 0.8385, 0.9221], ["O", 0.9548, 0.6061, 0.2847], ["O", 0.7582, 0.6011, 0.9748], ["Ta", 0.6359, 0.6006, 0.4448], ["O", 0.1709, 0.7475, 0.1741], ["O", 0.2916, 0.4137, 0.8002], ["O", 0.3549, 0.5241, 0.1803], ["O", 0.0392, 0.4966, 0.7481], ["O", 0.0076, 0.1321, 0.1829], ["O", 0.5469, 0.5226, 0.063], ["O", 0.8006, 0.1324, 0.7946], ["Ta", 0.7676, 0.2198, 0.9325], ["O", 0.9445, 0.7151, 0.0499], ["O", 0.5785, 0.0743, 0.6893], ["Ta", 0.659, 0.4782, 0.9534], ["O", 0.0398, 0.9163, 0.0789], ["Ta", 0.2539, 0.8276, 0.3082], ["O", 0.9375, 0.569, 0.5263], ["O", 0.6286, 0.7209, 0.7557], ["O", 0.8039, 0.3059, 0.554], ["O", 0.6418, 0.1816, 0.2578], ["O", 0.3978, 0.1924, 0.1906], ["Ta", 0.9857, 0.9714, 0.223], ["Ta", 0.1555, 0.806, 0.5581], ["Ta", 0.0571, 0.2473, 0.078], ["Ta", 0.343, 0.3583, 0.19], ["O", 0.7669, 0.4884, 0.2268], ["Ta", 0.5275, 0.6135, 0.6961], ["O", 0.6902, 0.3383, 0.0669], ["O", 0.5566, 0.6121, 0.3052], ["O", 0.6624, 0.5258, 0.6072], ["O", 0.4893, 0.9153, 0.8921], ["O", 0.2933, 0.3305, 0.352], ["Ta", 0.668, 0.3535, 0.2388], ["O", 0.3487, 0.3402, 0.0207], ["Ta", 0.458, 0.0695, 0.2693], ["O", 0.3674, 0.1063, 0.9501]]}, "structure_after_r2scan": {"lattice_angstrom": [[11.411, -0.118, 0.088], [-0.118, 11.685, -0.279], [0.088, -0.279, 11.665]], "sites_fractional": [["O", 0.6046, 0.1387, 0.9083], ["O", 0.563, 0.5114, 0.8306], ["O", 0.1194, 0.3636, 0.9436], ["O", 0.0583, 0.4071, 0.379], ["Ta", 0.9308, 0.4385, 0.2796], ["Ta", 0.1537, 0.4844, 0.8578], ["O", 0.3387, 0.966, 0.2577], ["Ta", 0.2813, 0.2486, 0.906], ["O", 0.5283, 0.6744, 0.5468], ["O", 0.1204, 0.7486, 0.4042], ["Ta", 0.8528, 0.185, 0.4483], ["O", 0.1322, 0.9593, 0.6358], ["O", 0.4208, 0.7191, 0.0333], ["O", 0.8809, 0.7005, 0.757], ["O", 0.5121, 0.3732, 0.2403], ["Ta", 0.1644, 0.2959, 0.4443], ["Ta", 0.7787, 0.7532, 0.0569], ["Ta", 0.4783, 0.6367, 0.1719], ["O", 0.6375, 0.7251, 0.1329], ["Ta", 0.7556, 0.055, 0.6554], ["O", 0.2013, 0.1995, 0.7479], ["O", 0.4842, 0.095, 0.4146], ["O", 0.9794, 0.3919, 0.1384], ["Al", 0.5377, 0.1484, 0.5506], ["O", 0.1938, 0.1416, 0.4898], ["O", 0.6897, 0.114, 0.5083], ["O", 0.8408, 0.0611, 0.3116], ["O", 0.1209, 0.9517, 0.3017], ["O", 0.1811, 0.3092, 0.1643], ["O", 0.3559, 0.0116, 0.7142], ["O", 0.1553, 0.161, 0.9768], ["O", 0.649, 0.4294, 0.4151], ["O", 0.222, 0.8291, 0.9352], ["Ta", 0.9362, 0.7155, 0.4062], ["O", 0.918, 0.2396, 0.9748], ["O", 0.1558, 0.6152, 0.9533], ["O", 0.9241, 0.8445, 0.3253], ["O", 0.1551, 0.6968, 0.6622], ["O", 0.431, 0.4832, 0.6319], ["O", 0.8168, 0.9019, 0.1491], ["O", 0.2889, 0.8631, 0.4751], ["Ta", 0.9913, 0.6341, 0.6613], ["Ta", 0.3813, 0.3363, 0.6618], ["Al", 0.675, 0.3827, 0.5567], ["O", 0.9803, 0.7855, 0.5647], ["O", 0.7344, 0.3572, 0.8591], ["O", 0.5736, 0.9712, 0.1886], ["Ta", 0.2411, 0.0906, 0.6363], ["O", 0.7665, 0.9045, 0.6883], ["Ta", 0.3784, 0.7906, 0.9056], ["Ta", 0.4784, 0.0719, 0.8294], ["O", 0.8262, 0.3013, 0.3161], ["O", 0.2313, 0.3594, 0.5797], ["O", 0.4249, 0.2475, 0.7962], ["O", 0.3808, 0.7448, 0.267], ["O", 0.7612, 0.1059, 0.057], ["O", 0.0088, 0.2116, 0.4248], ["O", 0.8924, 0.0788, 0.5661], ["Ta", 0.1033, 0.7612, 0.0428], ["Ta", 0.7237, 0.0416, 0.1894], ["O", 0.7684, 0.6897, 0.4322], ["O", 0.5526, 0.2995, 0.5964], ["O", 0.3827, 0.1822, 0.5864], ["Al", 0.7623, 0.7929, 0.7816], ["O", 0.3938, 0.6859, 0.7809], ["O", 0.7583, 0.8327, 0.9284], ["O", 0.962, 0.6022, 0.2919], ["O", 0.7589, 0.5972, 0.974], ["Ta", 0.6343, 0.5967, 0.4492], ["O", 0.1738, 0.7497, 0.1785], ["O", 0.2921, 0.4131, 0.8035], ["O", 0.3562, 0.5203, 0.1895], ["O", 0.0401, 0.5049, 0.7473], ["O", 0.0057, 0.1258, 0.1722], ["O", 0.5485, 0.5205, 0.0696], ["O", 0.8013, 0.1376, 0.7882], ["Ta", 0.7611, 0.2189, 0.931], ["O", 0.9453, 0.7095, 0.0572], ["O", 0.5781, 0.0771, 0.6824], ["Ta", 0.6563, 0.4757, 0.9543], ["O", 0.0453, 0.9111, 0.0835], ["Ta", 0.2554, 0.8362, 0.3125], ["O", 0.942, 0.5731, 0.5246], ["O", 0.632, 0.7218, 0.758], ["O", 0.8057, 0.3088, 0.5475], ["O", 0.6392, 0.1784, 0.252], ["O", 0.3975, 0.1907, 0.1845], ["Ta", 0.9852, 0.9712, 0.2254], ["Ta", 0.151, 0.8172, 0.5603], ["Ta", 0.0536, 0.2432, 0.0757], ["Ta", 0.3442, 0.3541, 0.1903], ["O", 0.7702, 0.4845, 0.2349], ["Ta", 0.5312, 0.6091, 0.7018], ["O", 0.6888, 0.3355, 0.0675], ["O", 0.5559, 0.6109, 0.3121], ["O", 0.6664, 0.5263, 0.6099], ["O", 0.4795, 0.9161, 0.8834], ["O", 0.2919, 0.3244, 0.3499], ["Ta", 0.6706, 0.3504, 0.2372], ["O", 0.3527, 0.3408, 0.0215], ["Ta", 0.4619, 0.0751, 0.2618], ["O", 0.3606, 0.1132, 0.9393]]}, "notes_on_the_results": {"known_limit": "Against 12 measured cases on GaN and SiC, ten of this method's conduction edges were within about 0.8 eV, as often high as low. MgO's was about 3 eV too low, and that of an oxide of Al and Ti 1.5 eV too high. So a change in the barrier for electrons between insulators was no better than predicting none. "}, "run_times": ["r²SCAN and HSE06 on the channel's crystal in our DFT code (8 atoms): 8 s on 16 vCPUs (Intel Xeon).", "melt, quench and vibrations of the glass with PET-MAD, 6 runs (102 atoms): 797 to 1,451 s each on 4 vCPUs (AMD EPYC, Intel Xeon).", "r²SCAN relaxation of the glass in our DFT code, 6 runs (102 atoms): 92 to 294 s each on 16 vCPUs (AMD EPYC).", "levels of the glass in our DFT code, once with HSE06 and twice with dielectric-dependent PBE0, 6 runs (102 atoms): 207 to 438 s each on 16 vCPUs (AMD EPYC, Intel Xeon).", "melt and quench of the insulator on the channel with PET-MAD, 10 runs (275 atoms): 552 to 1,570 s each on 16 vCPUs (AMD EPYC, Intel Xeon).", "r²SCAN relaxation of the stack in our DFT code, 10 runs (371 atoms): 209 to 370 s each on 16 vCPUs (AMD EPYC, Intel Xeon)."]}